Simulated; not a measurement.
{"formula": "SrBe2MnF8", "space_group": "C2/m", "property": "electric field gradients and quadrupole couplings", "method": {"name": "r²SCAN+U (U = 1.7 eV on Mn)", "program": "dft", "known_error": "In our tests on 74 crystals, none a known magnet or with a U, 83 quadrupole couplings lay typically 10% from the measured ones, but small ones can be far off, and in four salts with nearly degenerate d orbitals Fe's Mössbauer splittings were mostly 1.6 to 3 times too large."}, "notes": ["The gradients are for atoms at rest. Vzz is the tensor's principal value of largest size. A coupling is the size of eQVzz/h, for the isotope's tabulated quadrupole moment Q (Stone, IAEA, INDC(NDS)-0833, 2021). A site's number counts its element's sites in the structure's order.", "The gradients are those of the magnetic state, whose order, uneven filling of the orbitals or slight distortion can give a site a gradient or an asymmetry that the structure's symmetry forbids. Where it makes a site's atoms differ, the largest is given. An NQR line leaves out the hyperfine field of that order, which would split it.", "The remaining notes are on the crystal's structure and ground state.", "In our tests on five chlorides and bromides, the gap in r²SCAN with a U was up to 1.5 eV too narrow. We have tested no fluoride, whose gap may be several eV too narrow.", "r²SCAN+U can choose the wrong magnetic order, or give one to a crystal that really has none."], "caution": "The crystal's structure or ground state is in some doubt; see the notes after the results.", "structure": {"cell": {"a": 7.869, "b": 5.317, "c": 7.508, "beta": 93.35}, "sites": [["Sr", "2a", 0, 0, 0], ["Be", "4i", 0.3779, 0, 0.7302], ["Mn", "2c", 0, 0, 0.5], ["F", "4i", 0.2558, 0, 0.5658], ["F", "4i", 0.3, 0, 0.9153], ["F", "8j", 0.0114, 0.2566, 0.276]], "relaxed_in": "r²SCAN+U (U = 1.7 eV on Mn)", "starting_structure": "a calculated one from the Alexandria database"}, "values": {"sites": {"Sr": {"Vzz_1e21_V_per_m2": -9.07, "asymmetry": 0.25, "isotope": "87Sr", "quadrupole_coupling_size_MHz": 66.9, "highest_NQR_line_MHz": 11.1}, "Be": {"Vzz_1e21_V_per_m2": -0.153, "asymmetry": 0.18, "isotope": "9Be", "quadrupole_coupling_size_MHz": 0.196, "highest_NQR_line_MHz": 0.099}, "Mn": {"Vzz_1e21_V_per_m2": -4.93, "asymmetry": 0.63, "Vzz_axis": "at 14° to its shortest bond (to F)", "isotope": "55Mn", "quadrupole_coupling_size_MHz": 39.3, "highest_NQR_line_MHz": 11.0}, "F1": {"Vzz_1e21_V_per_m2": 8.25, "asymmetry": 0.39}, "F2": {"Vzz_1e21_V_per_m2": 5.15, "asymmetry": 0.09}, "F3": {"Vzz_1e21_V_per_m2": 5.43, "asymmetry": 0.68}}}, "ground_state": {"method": "r²SCAN+U", "program": "dft", "energy_above_hull_meV_per_atom": 38, "magnetic_order": "ferromagnetic", "kind_of_order_is_decided_in_this_method": false}, "notes_on_the_results": {"notes": ["By Löwdin's projections, Mn's d orbitals hold 5.17 electrons, and dxy + dx²−y² − (dxz + dyz)/2 − dz² is −0.02, with z along the axis of Vzz. These counts move charge from anions to cations, so they compare only between sites with like neighbours, and to about 0.03 electron. A positive imbalance makes Vzz more positive, but uneven p orbitals, which aren't counted, often outweigh it.", "The remaining notes are on the crystal's structure and ground state.", "The magnetic order is undecided, since the lowest states are too close to rank with confidence.", "The gap depends on the order: in r²SCAN+U and on the same k-points, another state, with opposed spins and no net moment, has a gap that is 0.15 eV wider."]}, "run_times": {"this_property": ["r²SCAN+U single point with electric field gradients (12 atoms, 256 k-points, spin-polarised): 21 s on 16 vCPUs (Intel Xeon).", "r²SCAN+U single point (12 atoms, 256 k-points, spin-polarised): 30 s on 16 vCPUs (Intel Xeon).", "Together these used 14 vCPU-minutes."]}}